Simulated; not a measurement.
{"formula": "Mg2Rh", "space_group": "I4/mmm", "property": "phonon-limited electrical resistivity", "method": {"name": "Harmonic phonons and their coupling to the electrons by linear response in r²SCAN, without spin–orbit coupling, and then the Boltzmann equation, whose result our own script scales to the converged plasma energy", "program": "dft", "known_error": "In our tests it gave 0.35 to 1.6 times the measured resistivities of 37 compounds, and typically 0.85 times."}, "notes": ["The mesh of phonons stands for a supercell 13 Å wide. The electrons' smearing of 0.4 eV, with which the phonons were calculated, can hide a weak charge-density wave. For the sums over the Fermi surface, the phonons and their coupling were interpolated onto a much denser mesh.", "The resistivity that is given without an axis is the inverse of the conductivity's mean over directions, the mean free path is a mean too, and the plasma energy a root mean square.", "In our tests on 20 superconductors, λ in r²SCAN was typically 1.5 times the value inferred from experiment."], "caution": "Some of these results are doubtful; see the notes after them.", "values": {"resistivity_300K_microohm_cm": 6.1, "resistivity_by_axis_300K_microohm_cm": {"a": 7.0, "c": 5.0}, "resistivity_rise_300K_percent_per_K": 0.37, "resistivity_77K_microohm_cm": 0.94, "resistivity_of_8nm_wire_along_best_of_three_axes_300K_microohm_cm": 17, "current_weighted_mean_free_path_300K_nm": 23, "drude_lifetime_300K_fs": 26, "electronic_thermal_conductivity_by_wiedemann_franz_300K_W_per_m_K": 120, "plasma_energy_eV": 5.6, "plasma_energy_by_axis_eV": {"a": 5.1, "c": 6.4}, "root_mean_square_fermi_speed_1e6_m_per_s": 0.81, "states_of_both_spins_at_fermi_level_per_eV_per_atom": 0.3, "electron_phonon_coupling_lambda": 0.17, "transport_electron_phonon_coupling": 0.17, "phonon_energy_below_which_half_of_the_transport_coupling_lies_meV": 15, "phonon_energy_below_which_half_of_the_resistivity_at_77K_lies_meV": 12}, "structure": {"cell": {"a": 3.184, "c": 9.988}, "sites": [["Mg", "4e", 0, 0, 0.3563], ["Rh", "2a", 0, 0, 0]], "relaxed_in": "r²SCAN", "starting_structure": "a calculated one from the Materials Project"}, "ground_state": {"method": "r²SCAN", "program": "dft", "energy_above_hull_meV_per_atom": 0, "magnetic_order": "none"}, "notes_on_the_results": {"notes": ["In μΩ cm, the resistivity is 1207 times the transport coupling, λ_tr, over the square of the plasma energy in eV, times 0.94 for how fully 300 K excites the phonons, and times 0.97 for the rest: the current favours the states that scatter least, and the bands change within kT of the Fermi level. The rise with temperature and the value at 77 K are by Ziman's formula, which at 77 K lay 10 to 80% above the full Boltzmann equation in our tests.", "The wire is a square one along c, the best of three directions at right angles, whose walls scatter every electron diffusely. Wires in other directions may differ: in our two tests on cubic metals, they gave up to 7% more in NiAl, and about twice as much in ReO₃.", "The mean free path isn't scaled to the converged plasma energy, and its convergence with the mesh for the Fermi surface wasn't checked. With an eighth of the points on the mesh for the Fermi surface, the resistivity comes out within 1%, and the wire's differs by 3%. The full mesh's density of states is within 3% of the converged one. The phonons' own mesh wasn't refined. At q = (0.5, 0, 0.5) in the reciprocal axes of the cell that is given, where a distortion would double the primitive cell, the phonons are merely interpolated, so an instability there could be missed."]}, "run_times": {"this_property": ["r²SCAN single point (3 atoms, 200 k-points): 5 s on 4 vCPUs (AMD EPYC).", "r²SCAN relaxation (3 atoms, 800 k-points, 2 steps): 9 s on 4 vCPUs (AMD EPYC).", "r²SCAN relaxation (3 atoms, 3,969 k-points, 2 steps): 6 s on 16 vCPUs (AMD EPYC).", "r²SCAN DFPT electron–phonon coupling with its ground state, Boltzmann resistivity and Eliashberg equations (3 atoms, 864 k-points, 32-point q-mesh, 16,384-point fine k- and q-mesh): 21 min on 16 vCPUs (AMD EPYC).", "Together these used 5.5 vCPU-hours."]}}